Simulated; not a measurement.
{"series": "O on S in 2H-MoS₂", "what_changes": "the dopant's concentration, and with it the shape of its ordered array", "about": "These values are gathered from the members' own records, and the series may have further members that aren't given here. A pair of members is compared in the methods that have both. The methods disagree on it if two put it in opposite orders, each by more than any stated margin, and it's otherwise too close to tell if one is within that margin. Signs are counted likewise. A percentage is null where the mean size is within the margin. Agreement between methods doesn't show that they're right.", "quantities": [{"quantity": "free electrons for each dopant, with holes negative", "methods_and_checks": ["Plane-wave PAW calculations in VASP 6.6.1 (our patched build) of ordered supercells with the undoped lattice, on r²SCAN's structures (with rVV10 in a layered host), with no spin–orbit coupling. Our own script unfolds their bands onto the host's."], "members": [{"member": "1% of the S sites (3.7×10²⁰ cm⁻³)", "note": "In TASK other states lie between the host's edges, so the cell's own gap is narrower. In TASK the undoped host has a valley further into the gap than the edge that is followed.", "r²SCAN": 0.0, "TASK": 0.0, "LAK": 0.0}, {"member": "2.08% of the S sites (7.7×10²⁰ cm⁻³)", "note": "In HSE06, r²SCAN, TASK and LAK other states lie between the host's edges, so the cell's own gap is narrower. In TASK the undoped host has a valley further into the gap than the edge that is followed.", "HSE06": 0.0, "r²SCAN": 0.0, "TASK": 0.0, "LAK": 0.0}, {"member": "6.25% of the S sites (2.3×10²¹ cm⁻³)", "note": "In HSE06, r²SCAN, TASK and LAK other states lie between the host's edges, so the cell's own gap is narrower. In TASK the undoped host has a valley further into the gap than the edge that is followed.", "HSE06": 0.0, "r²SCAN": 0.0, "TASK": 0.0, "LAK": 0.0}], "agreement": {"margin": 0.15, "all methods": {"on_each_member's_sign": {"agree": 0, "disagree": 0, "too_close_to_tell": 3}, "on_each_pair's_order": {"agree": 0, "disagree": 0, "too_close_to_tell": 3}}, "TASK against r²SCAN": {"on_each_member's_sign": {"agree": 0, "disagree": 0, "too_close_to_tell": 3}, "on_each_pair's_order": {"agree": 0, "disagree": 0, "too_close_to_tell": 3}, "mean_difference": 0.0, "mean_absolute_difference_as_percent_of_the_mean_size": null, "mean_absolute_difference_in_changes_between_members_as_percent_of_their_mean_size": null}, "LAK against r²SCAN": {"on_each_member's_sign": {"agree": 0, "disagree": 0, "too_close_to_tell": 3}, "on_each_pair's_order": {"agree": 0, "disagree": 0, "too_close_to_tell": 3}, "mean_difference": 0.0, "mean_absolute_difference_as_percent_of_the_mean_size": null, "mean_absolute_difference_in_changes_between_members_as_percent_of_their_mean_size": null}, "HSE06 against r²SCAN": {"on_each_member's_sign": {"agree": 0, "disagree": 0, "too_close_to_tell": 2}, "on_each_pair's_order": {"agree": 0, "disagree": 0, "too_close_to_tell": 1}, "mean_difference": 0.0, "mean_absolute_difference_as_percent_of_the_mean_size": null, "mean_absolute_difference_in_changes_between_members_as_percent_of_their_mean_size": null}}}, {"quantity": "the gap between the cell's own filled and empty bands, at the undoped lattice, in eV", "methods_and_checks": ["Plane-wave PAW calculations in VASP 6.6.1 (our patched build) of ordered supercells with the undoped lattice, on r²SCAN's structures (with rVV10 in a layered host), with no spin–orbit coupling. Our own script unfolds their bands onto the host's. It's over the k-points that were run, and counts the dopant's own bands. It's negative where they overlap, and isn't given where the carriers are clearly free or a band is partly filled."], "members": [{"member": "1% of the S sites (3.7×10²⁰ cm⁻³)", "note": "In TASK other states lie between the host's edges, so the cell's own gap is narrower. In TASK the undoped host has a valley further into the gap than the edge that is followed.", "r²SCAN": 1.032, "TASK": 1.097, "LAK": 1.063}, {"member": "2.08% of the S sites (7.7×10²⁰ cm⁻³)", "note": "In HSE06, r²SCAN, TASK and LAK other states lie between the host's edges, so the cell's own gap is narrower. In TASK the undoped host has a valley further into the gap than the edge that is followed.", "HSE06": 1.369, "r²SCAN": 0.977, "TASK": 1.038, "LAK": 1.003}, {"member": "6.25% of the S sites (2.3×10²¹ cm⁻³)", "note": "In HSE06, r²SCAN, TASK and LAK other states lie between the host's edges, so the cell's own gap is narrower. In TASK the undoped host has a valley further into the gap than the edge that is followed.", "HSE06": 1.116, "r²SCAN": 0.741, "TASK": 0.794, "LAK": 0.764}], "agreement": {"margin": 0.01, "all methods": {"on_each_member's_sign": {"agree": 3, "disagree": 0}, "on_each_pair's_order": {"agree": 3, "disagree": 0}}, "TASK against r²SCAN": {"on_each_member's_sign": {"agree": 3, "disagree": 0}, "on_each_pair's_order": {"agree": 3, "disagree": 0}, "mean_difference": 0.0597, "mean_absolute_difference_as_percent_of_the_mean_size": 6.5, "mean_absolute_difference_in_changes_between_members_as_percent_of_their_mean_size": 4.1}, "LAK against r²SCAN": {"on_each_member's_sign": {"agree": 3, "disagree": 0}, "on_each_pair's_order": {"agree": 3, "disagree": 0}, "mean_difference": 0.0267, "mean_absolute_difference_as_percent_of_the_mean_size": 2.9, "mean_absolute_difference_in_changes_between_members_as_percent_of_their_mean_size": 2.7}, "HSE06 against r²SCAN": {"on_each_member's_sign": {"agree": 2, "disagree": 0}, "on_each_pair's_order": {"agree": 1, "disagree": 0}, "mean_difference": 0.384, "mean_absolute_difference_as_percent_of_the_mean_size": 44.6, "mean_absolute_difference_in_changes_between_members_as_percent_of_their_mean_size": 7.2}}}, {"quantity": "the change in the gap between the host's band edges, at the undoped lattice, in eV", "methods_and_checks": ["Plane-wave PAW calculations in VASP 6.6.1 (our patched build) of ordered supercells with the undoped lattice, on r²SCAN's structures (with rVV10 in a layered host), with no spin–orbit coupling. Our own script unfolds their bands onto the host's. None of these functionals has the carriers' dynamical screening, which narrows a real doped crystal's gap, and only the hybrid has part of their exchange. The gap's narrowing by carriers missed our check: for Si in β-Ga₂O₃ and Zn in GaAs, HSE06 gave only about 12% of that inferred from measurements, and the meta-GGAs about 5%. It missed our check on the differences between one host's dopants. The array's shape matters. For 147 dopants in two shapes of cell, scaled to one concentration, r²SCAN's change of gap differed by a median of 0.012 eV (28% of it), and for one in ten by over 0.04 eV, or more than its own size. The edges are the host's own, at Γ and at 0.53 of the way from Γ to K, and each is the mean of any states that the dopant splits, at one k-point of the cell. Its own states, a split-off one or another valley may lie further into the gap."], "members": [{"member": "1% of the S sites (3.7×10²⁰ cm⁻³)", "note": "In TASK other states lie between the host's edges, so the cell's own gap is narrower. In TASK the undoped host has a valley further into the gap than the edge that is followed.", "r²SCAN": 0.003, "TASK": 0.002, "LAK": 0.002}, {"member": "2.08% of the S sites (7.7×10²⁰ cm⁻³)", "note": "In HSE06, r²SCAN, TASK and LAK other states lie between the host's edges, so the cell's own gap is narrower. In TASK the undoped host has a valley further into the gap than the edge that is followed.", "HSE06": 0.015, "r²SCAN": 0.013, "TASK": 0.009, "LAK": 0.011}, {"member": "6.25% of the S sites (2.3×10²¹ cm⁻³)", "note": "In HSE06, r²SCAN, TASK and LAK other states lie between the host's edges, so the cell's own gap is narrower. In TASK the undoped host has a valley further into the gap than the edge that is followed.", "HSE06": 0.021, "r²SCAN": 0.003, "TASK": -0.001, "LAK": 0.0}], "agreement": {"margin": 0.01, "all methods": {"on_each_member's_sign": {"agree": 0, "disagree": 0, "too_close_to_tell": 3}, "on_each_pair's_order": {"agree": 0, "disagree": 0, "too_close_to_tell": 3}}, "TASK against r²SCAN": {"on_each_member's_sign": {"agree": 0, "disagree": 0, "too_close_to_tell": 3}, "on_each_pair's_order": {"agree": 0, "disagree": 0, "too_close_to_tell": 3}, "mean_difference": -0.003, "mean_absolute_difference_as_percent_of_the_mean_size": null, "mean_absolute_difference_in_changes_between_members_as_percent_of_their_mean_size": null}, "LAK against r²SCAN": {"on_each_member's_sign": {"agree": 1, "disagree": 0, "too_close_to_tell": 2}, "on_each_pair's_order": {"agree": 0, "disagree": 0, "too_close_to_tell": 3}, "mean_difference": -0.002, "mean_absolute_difference_as_percent_of_the_mean_size": null, "mean_absolute_difference_in_changes_between_members_as_percent_of_their_mean_size": null}, "HSE06 against r²SCAN": {"on_each_member's_sign": {"agree": 1, "disagree": 0, "too_close_to_tell": 1}, "on_each_pair's_order": {"agree": 0, "disagree": 0, "too_close_to_tell": 1}, "mean_difference": 0.01, "mean_absolute_difference_as_percent_of_the_mean_size": null, "mean_absolute_difference_in_changes_between_members_as_percent_of_their_mean_size": null}}}, {"quantity": "the change in the gap once the lattice is free, in eV", "methods_and_checks": ["Plane-wave PAW calculations in VASP 6.6.1 (our patched build) of ordered supercells with the undoped lattice, on r²SCAN's structures (with rVV10 in a layered host), with no spin–orbit coupling. Our own script unfolds their bands onto the host's. None of these functionals has the carriers' dynamical screening, which narrows a real doped crystal's gap, and only the hybrid has part of their exchange. The gap's narrowing by carriers missed our check: for Si in β-Ga₂O₃ and Zn in GaAs, HSE06 gave only about 12% of that inferred from measurements, and the meta-GGAs about 5%. It missed our check on the differences between one host's dopants. The array's shape matters. For 147 dopants in two shapes of cell, scaled to one concentration, r²SCAN's change of gap differed by a median of 0.012 eV (28% of it), and for one in ten by over 0.04 eV, or more than its own size. The edges are the host's own, at Γ and at 0.53 of the way from Γ to K, and each is the mean of any states that the dopant splits, at one k-point of the cell. Its own states, a split-off one or another valley may lie further into the gap. To that is added the undoped host's change of gap, in r²SCAN+rVV10, under the strain that would free the doped cell."], "members": [{"member": "1% of the S sites (3.7×10²⁰ cm⁻³)", "note": "In TASK other states lie between the host's edges, so the cell's own gap is narrower. In TASK the undoped host has a valley further into the gap than the edge that is followed.", "r²SCAN": 0.007, "TASK": 0.006, "LAK": 0.007}, {"member": "2.08% of the S sites (7.7×10²⁰ cm⁻³)", "note": "In HSE06, r²SCAN, TASK and LAK other states lie between the host's edges, so the cell's own gap is narrower. In TASK the undoped host has a valley further into the gap than the edge that is followed.", "HSE06": 0.024, "r²SCAN": 0.022, "TASK": 0.018, "LAK": 0.02}, {"member": "6.25% of the S sites (2.3×10²¹ cm⁻³)", "note": "In HSE06, r²SCAN, TASK and LAK other states lie between the host's edges, so the cell's own gap is narrower. In TASK the undoped host has a valley further into the gap than the edge that is followed.", "HSE06": 0.038, "r²SCAN": 0.019, "TASK": 0.015, "LAK": 0.017}], "agreement": {"margin": 0.01, "all methods": {"on_each_member's_sign": {"agree": 2, "disagree": 0, "too_close_to_tell": 1}, "on_each_pair's_order": {"agree": 1, "disagree": 0, "too_close_to_tell": 2}}, "TASK against r²SCAN": {"on_each_member's_sign": {"agree": 2, "disagree": 0, "too_close_to_tell": 1}, "on_each_pair's_order": {"agree": 1, "disagree": 0, "too_close_to_tell": 2}, "mean_difference": -0.003, "mean_absolute_difference_as_percent_of_the_mean_size": 18.8, "mean_absolute_difference_in_changes_between_members_as_percent_of_their_mean_size": null}, "LAK against r²SCAN": {"on_each_member's_sign": {"agree": 2, "disagree": 0, "too_close_to_tell": 1}, "on_each_pair's_order": {"agree": 1, "disagree": 0, "too_close_to_tell": 2}, "mean_difference": -0.00133, "mean_absolute_difference_as_percent_of_the_mean_size": 8.3, "mean_absolute_difference_in_changes_between_members_as_percent_of_their_mean_size": null}, "HSE06 against r²SCAN": {"on_each_member's_sign": {"agree": 2, "disagree": 0}, "on_each_pair's_order": {"agree": 0, "disagree": 0, "too_close_to_tell": 1}, "mean_difference": 0.0105, "mean_absolute_difference_as_percent_of_the_mean_size": 51.2, "mean_absolute_difference_in_changes_between_members_as_percent_of_their_mean_size": null}}}, {"quantity": "the lattice's mean linear strain over the dopants' density, in Å³", "methods_and_checks": ["r²SCAN+rVV10 in VASP 6.6.1 (our patched build): the stress of an ordered supercell, relaxed at the undoped lattice, over the host's stiffness. Against measured lattices, for 17 dopants in Si, Ge, diamond, GaAs, GaSb and two oxides, the median error in the strain over the dopants' density was 0.25 Å³, or 9%, with every sign right, which passed our check. In those oxides, Nb's in SrTiO₃ was 1% too large, and Sn's in In₂O₃ 37% too small. It has no layered host."], "members": [{"member": "1% of the S sites (3.7×10²⁰ cm⁻³)", "note": "In TASK other states lie between the host's edges, so the cell's own gap is narrower. In TASK the undoped host has a valley further into the gap than the edge that is followed.", "r²SCAN+rVV10": -2.1}, {"member": "2.08% of the S sites (7.7×10²⁰ cm⁻³)", "note": "In HSE06, r²SCAN, TASK and LAK other states lie between the host's edges, so the cell's own gap is narrower. In TASK the undoped host has a valley further into the gap than the edge that is followed.", "r²SCAN+rVV10": -2.15}, {"member": "6.25% of the S sites (2.3×10²¹ cm⁻³)", "note": "In HSE06, r²SCAN, TASK and LAK other states lie between the host's edges, so the cell's own gap is narrower. In TASK the undoped host has a valley further into the gap than the edge that is followed.", "r²SCAN+rVV10": -2.4}]}, {"quantity": "the strain across c over the dopants' density, in Å³", "methods_and_checks": ["r²SCAN+rVV10 in VASP 6.6.1 (our patched build): the stress of an ordered supercell, relaxed at the undoped lattice, over the host's stiffness. Against measured lattices, for 17 dopants in Si, Ge, diamond, GaAs, GaSb and two oxides, the median error in the strain over the dopants' density was 0.25 Å³, or 9%, with every sign right, which passed our check. In those oxides, Nb's in SrTiO₃ was 1% too large, and Sn's in In₂O₃ 37% too small. It has no layered host."], "members": [{"member": "1% of the S sites (3.7×10²⁰ cm⁻³)", "note": "In TASK other states lie between the host's edges, so the cell's own gap is narrower. In TASK the undoped host has a valley further into the gap than the edge that is followed.", "r²SCAN+rVV10": -3.72}, {"member": "2.08% of the S sites (7.7×10²⁰ cm⁻³)", "note": "In HSE06, r²SCAN, TASK and LAK other states lie between the host's edges, so the cell's own gap is narrower. In TASK the undoped host has a valley further into the gap than the edge that is followed.", "r²SCAN+rVV10": -3.71}, {"member": "6.25% of the S sites (2.3×10²¹ cm⁻³)", "note": "In HSE06, r²SCAN, TASK and LAK other states lie between the host's edges, so the cell's own gap is narrower. In TASK the undoped host has a valley further into the gap than the edge that is followed.", "r²SCAN+rVV10": -3.67}]}, {"quantity": "the strain along c over the dopants' density, in Å³", "methods_and_checks": ["r²SCAN+rVV10 in VASP 6.6.1 (our patched build): the stress of an ordered supercell, relaxed at the undoped lattice, over the host's stiffness. Against measured lattices, for 17 dopants in Si, Ge, diamond, GaAs, GaSb and two oxides, the median error in the strain over the dopants' density was 0.25 Å³, or 9%, with every sign right, which passed our check. In those oxides, Nb's in SrTiO₃ was 1% too large, and Sn's in In₂O₃ 37% too small. It has no layered host."], "members": [{"member": "1% of the S sites (3.7×10²⁰ cm⁻³)", "note": "In TASK other states lie between the host's edges, so the cell's own gap is narrower. In TASK the undoped host has a valley further into the gap than the edge that is followed.", "r²SCAN+rVV10": 1.14}, {"member": "2.08% of the S sites (7.7×10²⁰ cm⁻³)", "note": "In HSE06, r²SCAN, TASK and LAK other states lie between the host's edges, so the cell's own gap is narrower. In TASK the undoped host has a valley further into the gap than the edge that is followed.", "r²SCAN+rVV10": 0.96}, {"member": "6.25% of the S sites (2.3×10²¹ cm⁻³)", "note": "In HSE06, r²SCAN, TASK and LAK other states lie between the host's edges, so the cell's own gap is narrower. In TASK the undoped host has a valley further into the gap than the edge that is followed.", "r²SCAN+rVV10": 0.14}]}]}